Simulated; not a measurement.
{"series": "Responses to fields and strains: Hf0.5Zr0.5O2 with 2 X on cation sites and 2 F on anion sites, in a cell of 32 formula units, stress-free", "what_changes": "the element X", "about": "These values are gathered from the members' own records, and the series may have further members that aren't given here. A pair of members is compared in the methods that have both. The methods disagree on it if two put it in opposite orders, each by more than any stated margin, and it's otherwise too close to tell if one is within that margin. Signs are counted likewise. A percentage is null where the mean size is within the margin. Agreement between methods doesn't show that they're right.", "quantities": [{"quantity": "the polar phase's mean static permittivity", "methods_and_checks": ["DFT, for one domain at 0 K, from structures that the learned potential PET-MAD proposed. Each functional has its own relaxations. Against measurements, the static permittivity of stress-free cells in r²SCAN+rVV10 had errors of −31 to +145% (8 values) in HfO2 and its alloys and −11 to +27% (6 values) in ZrO2 and its alloys."], "members": [{"member": "Al", "r²SCAN+rVV10": 22.6, "r²SCAN": 23.5, "PBEsol": 23.9, "LDA": 22.4, "HSE06": 22.8}, {"member": "Ga", "r²SCAN+rVV10": 22.9, "r²SCAN": 23.6, "PBEsol": 24.3, "LDA": 23.0, "HSE06": 22.8}, {"member": "Sc", "r²SCAN+rVV10": 22.2, "r²SCAN": 23.0, "PBEsol": 23.6, "LDA": 22.1, "HSE06": 22.1}, {"member": "Y", "r²SCAN+rVV10": 22.4, "r²SCAN": 23.1, "PBEsol": 23.7, "LDA": 22.2, "HSE06": 22.3}, {"member": "La", "r²SCAN+rVV10": 23.6, "r²SCAN": 24.4, "PBEsol": 24.9, "LDA": 23.4, "HSE06": 23.5}, {"member": "Gd", "r²SCAN+rVV10": 22.6, "r²SCAN": 23.4, "PBEsol": 23.9, "LDA": 22.5, "HSE06": 22.5}], "agreement": {"margin": 0.2, "all methods": {"on_each_member's_sign": {"agree": 6, "disagree": 0}, "on_each_pair's_order": {"agree": 9, "disagree": 0, "too_close_to_tell": 6}}, "r²SCAN against r²SCAN+rVV10": {"on_each_member's_sign": {"agree": 6, "disagree": 0}, "on_each_pair's_order": {"agree": 9, "disagree": 0, "too_close_to_tell": 6}, "mean_difference": 0.783, "mean_absolute_difference_as_percent_of_the_mean_size": 3.4, "mean_absolute_difference_in_changes_between_members_as_percent_of_their_mean_size": 15.3}, "PBEsol against r²SCAN+rVV10": {"on_each_member's_sign": {"agree": 6, "disagree": 0}, "on_each_pair's_order": {"agree": 11, "disagree": 0, "too_close_to_tell": 4}, "mean_difference": 1.33, "mean_absolute_difference_as_percent_of_the_mean_size": 5.9, "mean_absolute_difference_in_changes_between_members_as_percent_of_their_mean_size": 9.4}, "LDA against r²SCAN+rVV10": {"on_each_member's_sign": {"agree": 6, "disagree": 0}, "on_each_pair's_order": {"agree": 11, "disagree": 0, "too_close_to_tell": 4}, "mean_difference": -0.117, "mean_absolute_difference_as_percent_of_the_mean_size": 0.7, "mean_absolute_difference_in_changes_between_members_as_percent_of_their_mean_size": 22.4}, "HSE06 against r²SCAN+rVV10": {"on_each_member's_sign": {"agree": 6, "disagree": 0}, "on_each_pair's_order": {"agree": 10, "disagree": 0, "too_close_to_tell": 5}, "mean_difference": -0.05, "mean_absolute_difference_as_percent_of_the_mean_size": 0.5, "mean_absolute_difference_in_changes_between_members_as_percent_of_their_mean_size": 17.6}}}, {"quantity": "the polar phase's e33, in C/m²", "methods_and_checks": ["DFT, for one domain at 0 K, from structures that the learned potential PET-MAD proposed. Each functional has its own relaxations. Signs are for an axis along the polarisation, as counted from the fluorite structure. This quantity wasn't checked against measurements in HfO2 or ZrO2."], "members": [{"member": "Al", "r²SCAN+rVV10": -1.52, "r²SCAN": -1.44, "PBEsol": -1.43, "LDA": -1.58, "HSE06": -1.44}, {"member": "Ga", "r²SCAN+rVV10": -1.58, "r²SCAN": -1.47, "PBEsol": -1.5, "LDA": -1.65, "HSE06": -1.45}, {"member": "Sc", "r²SCAN+rVV10": -1.39, "r²SCAN": -1.26, "PBEsol": -1.32, "LDA": -1.49, "HSE06": -1.24}, {"member": "Y", "r²SCAN+rVV10": -1.45, "r²SCAN": -1.3, "PBEsol": -1.36, "LDA": -1.53, "HSE06": -1.27}, {"member": "La", "r²SCAN+rVV10": -1.55, "r²SCAN": -1.41, "PBEsol": -1.44, "LDA": -1.62, "HSE06": -1.37}, {"member": "Gd", "r²SCAN+rVV10": -1.52, "r²SCAN": -1.36, "PBEsol": -1.41, "LDA": -1.58, "HSE06": -1.32}], "agreement": {"margin": 0.015, "all methods": {"on_each_member's_sign": {"agree": 6, "disagree": 0}, "on_each_pair's_order": {"agree": 12, "disagree": 1, "too_close_to_tell": 2}}, "r²SCAN against r²SCAN+rVV10": {"on_each_member's_sign": {"agree": 6, "disagree": 0}, "on_each_pair's_order": {"agree": 13, "disagree": 1, "too_close_to_tell": 1}, "mean_difference": 0.128, "mean_absolute_difference_as_percent_of_the_mean_size": 8.5, "mean_absolute_difference_in_changes_between_members_as_percent_of_their_mean_size": 42.4}, "PBEsol against r²SCAN+rVV10": {"on_each_member's_sign": {"agree": 6, "disagree": 0}, "on_each_pair's_order": {"agree": 13, "disagree": 0, "too_close_to_tell": 2}, "mean_difference": 0.0917, "mean_absolute_difference_as_percent_of_the_mean_size": 6.1, "mean_absolute_difference_in_changes_between_members_as_percent_of_their_mean_size": 23.2}, "LDA against r²SCAN+rVV10": {"on_each_member's_sign": {"agree": 6, "disagree": 0}, "on_each_pair's_order": {"agree": 14, "disagree": 0, "too_close_to_tell": 1}, "mean_difference": -0.0733, "mean_absolute_difference_as_percent_of_the_mean_size": 4.9, "mean_absolute_difference_in_changes_between_members_as_percent_of_their_mean_size": 20.8}, "HSE06 against r²SCAN+rVV10": {"on_each_member's_sign": {"agree": 6, "disagree": 0}, "on_each_pair's_order": {"agree": 12, "disagree": 1, "too_close_to_tell": 2}, "mean_difference": 0.153, "mean_absolute_difference_as_percent_of_the_mean_size": 10.2, "mean_absolute_difference_in_changes_between_members_as_percent_of_their_mean_size": 62.4}}}, {"quantity": "the polar phase's d33 with its plane clamped, in pm/V", "methods_and_checks": ["DFT, for one domain at 0 K, from structures that the learned potential PET-MAD proposed. Each functional has its own relaxations. Signs are for an axis along the polarisation, as counted from the fluorite structure. This quantity wasn't checked against measurements in HfO2 or ZrO2."], "members": [{"member": "Al", "r²SCAN+rVV10": -3.9, "r²SCAN": -3.7, "PBEsol": -3.85, "LDA": -4.07, "HSE06": -3.65}, {"member": "Ga", "r²SCAN+rVV10": -4.03, "r²SCAN": -3.75, "PBEsol": -4.01, "LDA": -4.25, "HSE06": -3.64}, {"member": "Sc", "r²SCAN+rVV10": -3.6, "r²SCAN": -3.22, "PBEsol": -3.55, "LDA": -3.85, "HSE06": -3.11}, {"member": "Y", "r²SCAN+rVV10": -3.86, "r²SCAN": -3.42, "PBEsol": -3.72, "LDA": -4.07, "HSE06": -3.23}, {"member": "La", "r²SCAN+rVV10": -4.28, "r²SCAN": -3.85, "PBEsol": -4.08, "LDA": -4.44, "HSE06": -3.62}, {"member": "Gd", "r²SCAN+rVV10": -4.09, "r²SCAN": -3.63, "PBEsol": -3.91, "LDA": -4.27, "HSE06": -3.41}], "agreement": {"margin": 0.05, "all methods": {"on_each_member's_sign": {"agree": 6, "disagree": 0}, "on_each_pair's_order": {"agree": 9, "disagree": 2, "too_close_to_tell": 4}}, "r²SCAN against r²SCAN+rVV10": {"on_each_member's_sign": {"agree": 6, "disagree": 0}, "on_each_pair's_order": {"agree": 11, "disagree": 2, "too_close_to_tell": 2}, "mean_difference": 0.365, "mean_absolute_difference_as_percent_of_the_mean_size": 9.2, "mean_absolute_difference_in_changes_between_members_as_percent_of_their_mean_size": 43.4}, "PBEsol against r²SCAN+rVV10": {"on_each_member's_sign": {"agree": 6, "disagree": 0}, "on_each_pair's_order": {"agree": 13, "disagree": 1, "too_close_to_tell": 1}, "mean_difference": 0.107, "mean_absolute_difference_as_percent_of_the_mean_size": 2.7, "mean_absolute_difference_in_changes_between_members_as_percent_of_their_mean_size": 32.7}, "LDA against r²SCAN+rVV10": {"on_each_member's_sign": {"agree": 6, "disagree": 0}, "on_each_pair's_order": {"agree": 13, "disagree": 0, "too_close_to_tell": 2}, "mean_difference": -0.198, "mean_absolute_difference_as_percent_of_the_mean_size": 5.0, "mean_absolute_difference_in_changes_between_members_as_percent_of_their_mean_size": 14.9}, "HSE06 against r²SCAN+rVV10": {"on_each_member's_sign": {"agree": 6, "disagree": 0}, "on_each_pair's_order": {"agree": 9, "disagree": 2, "too_close_to_tell": 4}, "mean_difference": 0.517, "mean_absolute_difference_as_percent_of_the_mean_size": 13.0, "mean_absolute_difference_in_changes_between_members_as_percent_of_their_mean_size": 73.5}}}, {"quantity": "the tetragonal phase's mean static permittivity", "methods_and_checks": ["DFT, for one domain at 0 K, from structures that the learned potential PET-MAD proposed. Each functional has its own relaxations. Against measurements, the static permittivity of stress-free cells in r²SCAN+rVV10 had errors of −31 to +145% (8 values) in HfO2 and its alloys and −11 to +27% (6 values) in ZrO2 and its alloys."], "members": [{"member": "Al", "note": "In r²SCAN and HSE06 the tetragonal cell has distorted with the cell's own period, and only 47 to 73% of the Hf and Zr that could have eight bonds keep them. That can halve its permittivity.", "r²SCAN+rVV10": 45.0, "r²SCAN": 30.3, "PBEsol": 48.2, "LDA": 39.1, "HSE06": 43.8}, {"member": "Ga", "note": "In r²SCAN+rVV10, r²SCAN, PBEsol and HSE06 the tetragonal cell has distorted with the cell's own period, and only 60 to 73% of the Hf and Zr that could have eight bonds keep them. That can halve its permittivity. In r²SCAN+rVV10 the tetragonal cell would deform if it were wholly free, so its permittivity is only that of a held cell. The other methods weren't tested for that. The tetragonal phase's atoms moved further after its cell was relaxed, which leaves a stress of 0.4 GPa in PBEsol.", "PBEsol": 37.4, "LDA": 50.3, "HSE06": 35.7}, {"member": "Sc", "note": "Its own record lists a doubt. In r²SCAN+rVV10 the tetragonal cell would deform if it were wholly free, so its permittivity is only that of a held cell. The other methods weren't tested for that.", "PBEsol": 61.0, "LDA": 47.3, "HSE06": 61.5}, {"member": "Y", "note": "In r²SCAN and HSE06 the tetragonal cell has distorted with the cell's own period, and only 53 to 57% of the Hf and Zr that could have eight bonds keep them. That can halve its permittivity. The other methods are in a less distorted form. The tetragonal phase's atoms moved further after its cell was relaxed, which leaves a stress of 1.0 GPa in r²SCAN.", "r²SCAN+rVV10": 47.7, "r²SCAN": 40.0, "PBEsol": 50.5, "LDA": 41.7, "HSE06": 37.3}, {"member": "La", "note": "In r²SCAN and HSE06 the tetragonal cell has distorted with the cell's own period, and only 40 to 57% of the Hf and Zr that could have eight bonds keep them. That can halve its permittivity. The other methods are in a less distorted form.", "r²SCAN+rVV10": 54.1, "r²SCAN": 43.9, "LDA": 41.3, "HSE06": 48.7}, {"member": "Gd", "note": "In r²SCAN and HSE06 the tetragonal cell has distorted with the cell's own period, and only 50% of the Hf and Zr that could have eight bonds keep them. That can halve its permittivity. The other methods are in a less distorted form.", "r²SCAN+rVV10": 47.6, "r²SCAN": 38.0, "PBEsol": 50.5, "LDA": 41.6, "HSE06": 34.9}]}, {"quantity": "the monoclinic phase's mean static permittivity", "methods_and_checks": ["DFT, for one domain at 0 K, from structures that the learned potential PET-MAD proposed. Each functional has its own relaxations. Against measurements, the static permittivity of stress-free cells in r²SCAN+rVV10 had errors of −31 to +145% (8 values) in HfO2 and its alloys and −11 to +27% (6 values) in ZrO2 and its alloys."], "members": [{"member": "Al", "r²SCAN+rVV10": 18.1, "r²SCAN": 18.5, "PBEsol": 19.0, "LDA": 18.0, "HSE06": 17.9}, {"member": "Ga", "r²SCAN+rVV10": 18.0, "r²SCAN": 18.4, "PBEsol": 19.0, "LDA": 18.1, "HSE06": 17.8}, {"member": "Sc", "r²SCAN+rVV10": 18.0, "r²SCAN": 18.4, "PBEsol": 19.0, "LDA": 18.0, "HSE06": 17.7}, {"member": "Y", "r²SCAN+rVV10": 18.1, "r²SCAN": 18.5, "PBEsol": 19.0, "LDA": 18.0, "HSE06": 17.8}, {"member": "La", "r²SCAN+rVV10": 19.3, "r²SCAN": 19.9, "PBEsol": 20.1, "LDA": 18.9, "HSE06": 19.2}, {"member": "Gd", "r²SCAN+rVV10": 18.3, "r²SCAN": 18.7, "PBEsol": 19.2, "LDA": 18.1, "HSE06": 18.0}], "agreement": {"margin": 0.2, "all methods": {"on_each_member's_sign": {"agree": 6, "disagree": 0}, "on_each_pair's_order": {"agree": 5, "disagree": 0, "too_close_to_tell": 10}}, "r²SCAN against r²SCAN+rVV10": {"on_each_member's_sign": {"agree": 6, "disagree": 0}, "on_each_pair's_order": {"agree": 7, "disagree": 0, "too_close_to_tell": 8}, "mean_difference": 0.433, "mean_absolute_difference_as_percent_of_the_mean_size": 2.4, "mean_absolute_difference_in_changes_between_members_as_percent_of_their_mean_size": 13.5}, "PBEsol against r²SCAN+rVV10": {"on_each_member's_sign": {"agree": 6, "disagree": 0}, "on_each_pair's_order": {"agree": 5, "disagree": 0, "too_close_to_tell": 10}, "mean_difference": 0.917, "mean_absolute_difference_as_percent_of_the_mean_size": 5.0, "mean_absolute_difference_in_changes_between_members_as_percent_of_their_mean_size": 17.6}, "LDA against r²SCAN+rVV10": {"on_each_member's_sign": {"agree": 6, "disagree": 0}, "on_each_pair's_order": {"agree": 5, "disagree": 0, "too_close_to_tell": 10}, "mean_difference": -0.117, "mean_absolute_difference_as_percent_of_the_mean_size": 0.8, "mean_absolute_difference_in_changes_between_members_as_percent_of_their_mean_size": 41.9}, "HSE06 against r²SCAN+rVV10": {"on_each_member's_sign": {"agree": 6, "disagree": 0}, "on_each_pair's_order": {"agree": 6, "disagree": 0, "too_close_to_tell": 9}, "mean_difference": -0.233, "mean_absolute_difference_as_percent_of_the_mean_size": 1.3, "mean_absolute_difference_in_changes_between_members_as_percent_of_their_mean_size": 18.9}}}]}